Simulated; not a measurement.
{"formula": "Ga4As3P", "space_group": "P-43m", "property": "lattice thermal conductivity", "of": {"temperature_K": 600}, "method": {"name": "the phonons' Boltzmann equation with three-phonon, four-phonon and isotope scattering, and wave-like tunnelling between branches, on forces from r²SCAN", "program": "The DFT code, phono3py 4.13 and FourPhonon 1.3, with our own scripts for the force constants", "known_error": "In our test of r²SCAN near 300 K on 44 crystals that are bonded in three dimensions, it lay typically 13% above single crystals' measured values and 50% above polycrystals', and one in ten was off by a factor of 2."}, "notes": ["The conductivity is the ordered model's. Scattering by disorder is left out, so the disordered alloy's may be several times lower, above all where it mixes unlike masses.", "The conductivity is a mean over directions, for the perfect lattice as it is at 0 K, whether or not that survives to this temperature.", "The force constants were fitted to the forces in 78 randomly displaced supercells, with Born charges found by perturbation theory with r²SCAN.", "The strongest bonds set the cubic forces' share, which says little of a loosely held atom.", "The carriers' medians are weighted by the heat that each mode carries, and that of the free path needn't be the product of the other two. These medians follow whichever modes still carry the heat, so more scattering can raise them.", "Branches are counted from the lowest at each wavevector.", "The phonons' mesh has 1,331 wavevectors, and a listed mode's share of the heat is that of all its equivalent wavevectors together. The modes nearest Γ also stand for the longer waves that the mesh misses, so their shares, and those of the lowest frequencies, depend on the mesh. The four-phonon rates are sampled at random, so the lifetime and share of a mode that is scattered mostly that way can be far off.", "Tunnelling between branches is in the conductivity, and is left out of the shares of the heat and of the medians. Tunnelling isn't calculated again for any figure in grains, with one isotope or without four-phonon scattering.", "The grains' walls are taken to scatter every phonon.", "Wavevectors q are in the reciprocal axes of the conventional cell.", "The remaining notes are on the crystal's structure and ground state.", "The gap in r²SCAN is typically 20 to 30% too narrow, by our tests."], "structure": {"cell": {"a": 5.611}, "sites": [["Ga", "4e", 0.2457, 0.2457, 0.2457], ["As", "3c", 0, 0.5, 0.5], ["P", "1a", 0, 0, 0]], "relaxed_in": "r²SCAN", "starting_structure": "an ordered model of a disordered alloy, made by putting other elements into a structure from the Materials Project or the Crystallography Open Database and relaxing it with the learned potential PET-OMat"}, "values": {"conductivity_W_per_m_K": 17, "isotopically_pure_conductivity_W_per_m_K": 17, "conductivity_in_100_nm_grains_W_per_m_K": 7.7, "lattice_thermal_diffusivity_mm2_per_s": 9.3, "isochoric_heat_capacity_MJ_per_m3_K": 1.83, "heat_carriers": {"median_free_path_nm": 150, "median_speed_km_per_s": 2.8, "median_lifetime_ps": 48, "percent_of_heat_capacity_that_carries_half_the_heat": 0.92}, "frequency_below_which_heat_is_carried_cm-1": {"50%": 52, "90%": 116}, "percent_of_heat_by_frequency_cm-1": {"0 to 20": 10, "20 to 40": 24, "40 to 60": 25, "60 to 80": 16, "80 to 100": 10, "100 to 120": 6, "120 to 140": 2, "140 to 160": 2, "160 to 180": 1, "over 180": 5}, "percent_of_heat_by_branch": {"1": 31, "2": 20, "3": 26, "4": 2, "5": 2, "6": 3, "7 to 24": 16}, "modes_that_carry_the_most_heat": [{"branch": 3, "at": "q = (1/11, 0, 0)", "equivalent_wavevectors": 6, "frequency_cm-1": 27, "speed_km_per_s": 4.9, "lifetime_ps": 330, "percent_of_heat": 9.4}, {"branch": 1, "at": "q = (1/11, 1/11, 0)", "equivalent_wavevectors": 12, "frequency_cm-1": 19, "speed_km_per_s": 2.5, "lifetime_ps": 420, "percent_of_heat": 5.2}, {"branch": 3, "at": "q = (1/11, 1/11, 0)", "equivalent_wavevectors": 12, "frequency_cm-1": 41, "speed_km_per_s": 5.2, "lifetime_ps": 92, "percent_of_heat": 4.9}, {"branch": 1, "at": "q = (2/11, 1/11, 0)", "equivalent_wavevectors": 24, "frequency_cm-1": 33, "speed_km_per_s": 3.1, "lifetime_ps": 120, "percent_of_heat": 3.6}, {"branch": 1, "at": "q = (2/11, 1/11, 1/11)", "equivalent_wavevectors": 24, "frequency_cm-1": 37, "speed_km_per_s": 2.9, "lifetime_ps": 110, "percent_of_heat": 2.7}, {"branch": 3, "at": "q = (2/11, 1/11, 0)", "equivalent_wavevectors": 24, "frequency_cm-1": 62, "speed_km_per_s": 4.8, "lifetime_ps": 38, "percent_of_heat": 2.7}, {"branch": 3, "at": "q = (2/11, 0, 0)", "equivalent_wavevectors": 6, "frequency_cm-1": 53, "speed_km_per_s": 4.8, "lifetime_ps": 130, "percent_of_heat": 2.5}, {"branch": 2, "at": "q = (1/11, 0, 0)", "equivalent_wavevectors": 6, "frequency_cm-1": 19, "speed_km_per_s": 3.4, "lifetime_ps": 180, "percent_of_heat": 2.4}], "heat_capacity_weighted_anharmonic_linewidth_percent_of_frequency": 1.4, "cubic_forces_at_classical_thermal_displacements_percent_of_harmonic": 22, "four_phonon_percent_of_heat_carrying_phonons_scattering": 16, "tunnelling_percent_of_conductivity": 2}, "ground_state": {"method": "r²SCAN", "program": "dft", "energy_above_hull_meV_per_atom": 5, "magnetic_order": "none"}, "notes_on_the_results": {"notes": ["The conductivity would be 20% higher without four-phonon scattering, and 2% lower in the relaxation-time approximation.", "Our own correction for the longest sound waves, which phono3py's mesh samples poorly, gives 12% of the conductivity.", "A separate calculation of its harmonic spectrum, by frozen waves, found no imaginary mode at its own wavevectors."]}, "run_times": {"this_property": ["Drawing of randomly displaced supercells: 1 s on 4 vCPUs (Intel Xeon).", "r²SCAN single point, 26 runs: from 8 s (40 atoms, 2×2×2 k-mesh) to 20 s (40 atoms, 16 k-points) on 16 vCPUs (AMD EPYC), summing to 5.2 min.", "r²SCAN single point, 56 runs: from 13 s (24 atoms, 9 k-points) to 1.7 min (32 atoms, 12 k-points) on 4 vCPUs, summing to 31 min.", "r²SCAN DFPT permittivity and Born charges with their ground state (8 atoms, 128 k-points, 432-point k-mesh for the density and further k-points of its own for the field's response): 2.8 min on 4 vCPUs (AMD EPYC).", "phono3py and FourPhonon, phonon Boltzmann transport with three-phonon scattering and randomly sampled four-phonon processes, after a fit of force constants to given forces (8 atoms, 1,331 three-phonon q-points): 50 s on 16 vCPUs (Intel Xeon).", "Together these used 3.9 vCPU-hours."]}}